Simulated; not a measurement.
{"formula": "Tl2MgGeCl6", "space_group": "R-3", "property": "band gap", "method": {"name": "HSE06, without phonons or spin–orbit coupling, but for the values that name the coupling", "program": "dft"}, "notes": ["The change that spin–orbit coupling makes to the gap is from HSE06 made self-consistent with it.", "In our tests on five halides of Tl or Pb, HSE06's gap with the coupling was 0.4 to 1.0 eV narrower than the measured one.", "Coordinates of k are in the reciprocal axes of the conventional cell."], "values": {"band_gap_eV": 4.18, "gap_type": "indirect", "valence_top_at": "zone-boundary point k = (0, 0.5, 1)", "conduction_bottom_at": "zone-boundary point k = (0.5, 0, 0.5)", "least_direct_gap_eV": 4.37, "least_direct_gap_at": "zone-boundary point k = (0.5, 0, 0.5)", "band_gap_with_spin_orbit_eV": 4.14, "least_direct_gap_with_spin_orbit_eV": 4.34}, "structure": {"cell": {"a": 7.202, "c": 17.19}, "sites": [["Tl", "6c", 0, 0, 0.2485], ["Mg", "3a", 0, 0, 0], ["Ge", "3b", 0, 0, 0.5], ["Cl", "18f", 0.0114, 0.4505, 0.7487]], "relaxed_in": "r²SCAN+rVV10", "starting_structure": "a calculated one from the Alexandria database"}, "ground_state": {"method": "r²SCAN+rVV10", "program": "dft", "energy_above_hull_meV_per_atom": 46, "band_gap_eV": 3.63, "band_gap_with_spin_orbit_eV": 3.56, "magnetic_order": "none"}, "notes_on_the_results": {"on_the_method": {"known_error": "In our tests on ten ionic halides to which it gave 4 to 6 eV, HSE06 was 1.1 to 2.6 eV narrower than the measured band gap."}}, "run_times": {"this_property": ["HSE06 single point with band energies, 3 runs (10 atoms): from 7 s (3×3×3 k-mesh, bands at 3 k-points) to 12 s (16 k-points, bands at 2 k-points) on 16 vCPUs, summing to 27 s.", "HSE06+SOC single point with band energies (10 atoms, 16 k-points, bands at 2 k-points): 56 s on 16 vCPUs (Intel Xeon).", "Together these used 22 vCPU-minutes."]}}